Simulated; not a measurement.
{"material": "amorphous SiO₂/largely crystalline HfO₂ with an oxide layer of 50% Lu and 50% Nb, at 3.6×10¹⁴ cations/cm²", "family": "thinner and thicker dipole layers between amorphous silica and largely crystalline hafnia", "design": {"dopant": "Lu", "codopant": "Nb", "share": 50, "cations": 4}, "added_cations_1e14_per_cm2": {"Lu": 1.81, "Nb": 1.81}, "method": "Learned potentials made this structure. NEP89 quenched the two films, and PET-MAD relaxed them, and then, with every mass set to 25 u, melted the middle of the stack at 5000 K, held it at 3200 K for 4.5 ps, cooled it to 1400 K in 9 ps and then to 100 K, and relaxed it. r²SCAN at 500 eV (PAW, Γ point, dipole correction) then relaxed it for up to 12 steps, towards 0.12 eV/Å. Atoms tagged 0 stayed where the potentials put them, and those tagged 2 moved as one body. The undoped stacks' and crystalline oxides' values were calculated beforehand in the DFT code, with the same PAW files. A threshold shift is the vacuum step of a blank, which is the same stack with a layer of HfO₂, less this stack's. The blank's layer has as many cations as this one. What HSE06 adds to the blank is taken from a blank with eight. No cell was tested for whether bonds still join the silica to the hafnia.", "check_against_measurements": "At this dose the method failed its check. With La, Al and Y, mean shifts from the blank were 0.165 V off, where predicting no shift gives 0.166, though the three came out in the measured order. From the stack with no layer, which wasn't the check's zero, they were 0.05 V off. The measured values were interpolated or scaled from other doses, and the other elements and quantities are unchecked at this one. No measured shift was compared for Lu. No measured shift was compared for Nb.", "limits": "There is no silicon channel, gate metal or fixed charge, and the layer was put at the interface by hand. The potentials have no explicit long-range electrostatics. PET-MAD's energies favour large dipoles more than r²SCAN's do, so it probably exaggerates differences between layers. The slab's free faces can set its gap. The melt's height is fixed by an assumed volume for each oxide, which the added thickness mostly repeats.", "note": "This is one small glass. Its step scatters from glass to glass by 0.6 to 1.2 V, depending on the layer, so only the mean of many is a prediction. A state's shares are as the DFT code divides it among the atoms, and another division would give other shares.", "zero_of_the_shifts": "The blank only adds HfO₂ to HfO₂, which should shift nothing, yet its vacuum step lies 0.21 ± 0.05 V from that of the stack with no layer, for an unknown cause. So the zero of these shifts is unsure by about that much, and those from the blank were mostly more negative than the measured ones. This layer's mean shift is negative from the blank and positive from the stack with no layer, so the calculation doesn't show which way it moves a threshold.", "threshold_shift_of_all_cells_V": {"mean": -0.045, "standard_error": 0.076, "cells": 127, "mean_from_the_stack_with_no_layer": 0.175}, "r2SCAN": {"vacuum_step_hafnia_less_silica_eV": -1.978, "slab_gap_eV": 3.207, "highest_filled_state_shares": {"Si": 0.04, "O": 0.88, "Hf": 0.0, "Nb": 0.0, "Lu": 0.08}, "lowest_empty_state_shares": {"Si": 0.01, "O": 0.33, "Hf": 0.05, "Nb": 0.6, "Lu": 0.0}, "threshold_shift_V": 0.377, "largest_force_left_eV_per_angstrom": 0.586, "dopants": {"Lu": {"effective_coordination_number": 4.83, "oxygen_bond_angstrom": 2.188, "share_of_its_oxygens_on_Si": 0.64, "share_of_its_oxygens_on_Hf": 0.36}, "Nb": {"effective_coordination_number": 4.36, "oxygen_bond_angstrom": 1.927, "share_of_its_oxygens_on_Si": 0.6, "share_of_its_oxygens_on_Hf": 0.4}}, "Si_O_Si_bridges": 40, "oxygens_on_one_Si": 16, "O_O_bonds": 0}, "structure_from_the_learned_potentials": {"cell_angstrom": [10.5, 10.5, 28.0], "elements": "Si Si O O Si O O Si O Si Si Si O O O O Si Si O O O O Si O O O O O Si O Si O O O O O Si O Si O Si O O O O O O O O O Si O Si Si Si Si O Si O O O O O Si Si O O O O O O Si O O O O O O Hf O O O O O Hf O O Hf O Hf O O Hf O O O Hf Hf O Hf Hf O O Hf O O O O Hf Hf O Hf Hf Hf O O O O Hf O O O O O O O Hf O Hf Hf O O Hf O O O O Hf Hf Hf O Hf O O O O O O Nb Lu O Lu Nb O O O", "tags": "100111101110010111010010101001011010100111000111111010001110000100111010112212212112222221111121121222211212222121211112221111112122212121211122111111111111", "positions_angstrom": [[2.217, 6.1, 15.475], [10.06, 7.42, 6.352], [2.42, 7.739, 7.49], [3.55, 7.944, 9.789], [8.7, 2.316, 11.387], [0.875, 3.706, 9.491], [6.43, 4.105, 10.531], [6.4, 3.985, 6.898], [5.857, 9.969, 10.765], [1.275, 1.856, 11.956], [0.124, 4.108, 15.89], [7.18, 6.887, 6.045], [9.618, 8.591, 7.403], [10.236, 4.474, 18.855], [2.889, 2.609, 8.414], [0.511, 9.553, 9.762], [1.262, 4.524, 10.871], [7.734, 4.387, 9.666], [6.654, 5.325, 5.955], [2.216, 5.879, 10.938], [2.307, 5.9, 5.694], [6.117, 7.909, 5.315], [5.039, 4.449, 11.259], [0.992, 3.598, 6.888], [3.993, 4.051, 10.088], [8.722, 7.001, 5.486], [10.28, 7.304, 10.6], [6.251, 1.048, 8.462], [8.091, 9.01, 7.768], [10.188, 1.724, 11.636], [3.432, 8.661, 8.34], [2.045, 0.892, 10.755], [9.076, 9.138, 11.768], [0.709, 1.144, 8.335], [7.983, 2.906, 12.69], [4.889, 4.062, 7.467], [9.341, 6.181, 11.243], [2.571, 5.163, 8.168], [4.986, 8.916, 5.94], [4.944, 3.677, 12.632], [1.569, 0.18, 9.334], [1.698, 1.249, 13.36], [0.806, 8.001, 5.447], [0.138, 6.085, 7.112], [6.625, 2.439, 6.317], [7.276, 10.476, 13.19], [7.718, 1.167, 10.758], [8.604, 6.582, 12.678], [10.349, 4.964, 11.557], [8.269, 5.851, 10.086], [3.468, 6.934, 11.072], [2.778, 10.134, 8.333], [0.072, 8.792, 11.113], [1.266, 2.675, 8.223], [3.678, 4.028, 8.534], [6.469, 0.862, 6.837], [3.56, 7.964, 12.343], [5.919, 9.94, 12.393], [0.138, 2.729, 16.782], [7.447, 4.266, 8.097], [7.717, 10.283, 6.781], [4.834, 8.659, 7.546], [3.55, 8.438, 5.253], [6.9, 0.238, 9.762], [1.484, 5.181, 6.943], [7.299, 7.582, 7.531], [1.836, 3.37, 11.846], [7.864, 9.542, 9.248], [8.818, 3.292, 10.092], [5.354, 0.035, 5.912], [6.06, 1.791, 15.545], [2.321, 7.546, 5.875], [5.289, 9.924, 17.544], [9.948, 4.046, 14.429], [3.659, 4.375, 22.696], [6.104, 7.869, 22.744], [7.799, 0.776, 19.09], [6.424, 6.117, 20.932], [7.54, 0.869, 21.211], [1.103, 9.878, 16.41], [3.703, 6.114, 20.735], [4.766, 0.413, 12.909], [2.458, 7.936, 19.117], [8.957, 9.617, 20.735], [7.541, 4.368, 21.218], [8.911, 7.869, 22.692], [3.658, 0.87, 22.687], [2.292, 7.866, 21.213], [6.099, 0.865, 22.736], [10.362, 8.379, 15.838], [8.026, 2.596, 17.113], [1.649, 4.619, 15.772], [9.067, 9.676, 18.674], [6.954, 4.552, 15.186], [8.905, 0.871, 22.688], [1.008, 7.07, 14.984], [9.042, 6.02, 18.497], [10.205, 6.117, 22.32], [9.963, 7.894, 17.783], [2.292, 4.368, 21.218], [4.957, 9.615, 22.315], [6.422, 2.619, 20.929], [1.177, 9.618, 20.933], [6.639, 4.147, 17.16], [2.682, 0.704, 18.923], [6.103, 4.364, 22.747], [7.28, 6.138, 17.394], [8.951, 2.622, 20.735], [4.954, 6.116, 22.323], [2.289, 0.869, 21.216], [3.702, 2.625, 20.737], [8.542, 5.433, 14.509], [7.544, 7.867, 21.217], [3.788, 2.883, 18.498], [1.173, 6.116, 20.926], [10.352, 0.857, 18.6], [3.453, 6.088, 14.416], [4.971, 7.643, 18.6], [9.296, 2.753, 18.644], [8.909, 4.375, 22.693], [3.705, 9.615, 20.731], [1.172, 2.618, 20.926], [2.917, 2.258, 16.902], [7.896, 9.657, 16.992], [4.758, 4.675, 17.788], [2.577, 4.41, 19.129], [1.352, 1.122, 17.224], [5.741, 7.563, 15.589], [10.204, 9.616, 22.322], [3.531, 6.137, 18.563], [0.854, 7.865, 22.743], [0.848, 0.869, 22.745], [4.954, 2.618, 22.322], [3.547, 8.988, 14.752], [0.852, 4.365, 22.743], [7.717, 4.303, 19.028], [3.661, 7.868, 22.686], [3.744, 9.397, 18.719], [10.203, 2.618, 22.32], [6.519, 8.043, 17.363], [9.575, 9.656, 14.424], [6.661, 0.961, 17.152], [6.428, 9.616, 20.924], [8.951, 6.119, 20.735], [6.116, 8.397, 13.013], [4.826, 6.071, 11.356], [9.582, 5.284, 16.484], [2.786, 6.691, 16.852], [4.524, 7.638, 14.154], [6.158, 2.257, 13.53], [8.581, 7.47, 15.015], [2.721, 10.017, 12.998], [8.327, 8.806, 13.421], [7.805, 7.994, 19.116], [5.654, 2.349, 18.206], [1.095, 8.972, 12.286]]}, "structure_after_r2SCAN": {"cell_angstrom": [10.5, 10.5, 28.0], "elements": "Si Si O O Si O O Si O Si Si Si O O O O Si Si O O O O Si O O O O O Si O Si O O O O O Si O Si O Si O O O O O O O O O Si O Si Si Si Si O Si O O O O O Si Si O O O O O O Si O O O O O O Hf O O O O O Hf O O Hf O Hf O O Hf O O O Hf Hf O Hf Hf O O Hf O O O O Hf Hf O Hf Hf Hf O O O O Hf O O O O O O O Hf O Hf Hf O O Hf O O O O Hf Hf Hf O Hf O O O O O O Nb Lu O Lu Nb O O O", "tags": "100111101110010111010010101001011010100111000111111010001110000100111010112212212112222221111121121222211212222121211112221111112122212121211122111111111111", "positions_angstrom": [[2.277, 5.612, 15.107], [10.06, 7.42, 6.352], [2.42, 7.739, 7.49], [3.579, 7.853, 9.755], [8.772, 2.31, 11.297], [0.868, 3.668, 9.504], [6.637, 4.618, 10.614], [6.4, 3.985, 6.898], [5.765, 10.033, 10.734], [1.326, 1.746, 11.975], [0.218, 3.609, 15.57], [7.18, 6.887, 6.045], [9.618, 8.591, 7.403], [10.25, 3.922, 18.484], [2.889, 2.609, 8.414], [0.496, 9.581, 9.819], [1.279, 4.413, 10.901], [7.865, 4.472, 9.596], [6.654, 5.325, 5.955], [2.224, 5.751, 10.869], [2.307, 5.9, 5.694], [6.117, 7.909, 5.315], [5.164, 4.481, 11.245], [0.992, 3.598, 6.888], [4.19, 4.092, 10.03], [8.722, 7.001, 5.486], [10.535, 7.29, 10.696], [6.251, 1.048, 8.462], [8.091, 9.01, 7.768], [10.215, 1.668, 11.605], [3.432, 8.661, 8.34], [2.056, 0.922, 10.702], [8.934, 8.961, 11.649], [0.709, 1.144, 8.335], [8.104, 3.099, 12.557], [4.889, 4.062, 7.467], [9.487, 6.163, 11.067], [2.571, 5.163, 8.168], [4.986, 8.916, 5.94], [5.113, 3.479, 12.459], [1.569, 0.183, 9.335], [1.717, 1.136, 13.383], [0.806, 8.001, 5.447], [0.138, 6.085, 7.112], [6.625, 2.439, 6.317], [7.131, 10.314, 13.197], [7.656, 1.201, 10.834], [8.465, 6.41, 12.32], [10.37, 4.902, 11.591], [8.701, 5.842, 9.71], [3.372, 6.883, 11.038], [2.778, 10.134, 8.333], [0.034, 8.828, 11.167], [1.266, 2.675, 8.223], [3.678, 4.028, 8.534], [6.469, 0.862, 6.837], [3.319, 7.897, 12.307], [5.786, 9.837, 12.356], [0.213, 2.229, 16.459], [7.447, 4.266, 8.097], [7.717, 10.283, 6.781], [4.834, 8.659, 7.546], [3.55, 8.438, 5.253], [6.874, 0.255, 9.779], [1.484, 5.181, 6.943], [7.299, 7.582, 7.531], [1.87, 3.281, 11.872], [7.86, 9.578, 9.247], [8.819, 3.249, 9.994], [5.354, 0.035, 5.912], [5.861, 1.781, 15.545], [2.321, 7.546, 5.875], [5.292, 9.368, 17.162], [10.131, 3.498, 14.084], [3.673, 3.781, 22.282], [6.119, 7.275, 22.33], [7.784, 0.199, 18.689], [6.438, 5.523, 20.518], [7.555, 0.275, 20.798], [1.316, 9.482, 15.588], [3.718, 5.52, 20.322], [4.583, 0.156, 12.996], [2.477, 7.334, 18.726], [8.972, 9.023, 20.321], [7.556, 3.774, 20.804], [8.926, 7.275, 22.279], [3.672, 0.276, 22.273], [2.307, 7.272, 20.8], [6.114, 0.27, 22.323], [10.398, 7.892, 15.366], [8.087, 1.97, 16.737], [1.733, 4.144, 15.498], [9.051, 9.096, 18.254], [7.079, 4.004, 14.777], [8.92, 0.277, 22.274], [1.069, 6.551, 14.565], [9.038, 5.442, 18.045], [10.22, 5.523, 21.907], [10.045, 7.474, 17.303], [2.307, 3.774, 20.804], [4.972, 9.021, 21.901], [6.437, 2.025, 20.516], [1.192, 9.024, 20.52], [6.637, 3.493, 16.725], [2.655, 0.1, 18.498], [6.117, 3.77, 22.333], [7.264, 5.54, 16.995], [8.966, 2.028, 20.322], [4.969, 5.522, 21.909], [2.304, 0.275, 20.802], [3.717, 2.031, 20.323], [8.657, 4.8, 13.924], [7.558, 7.273, 20.803], [3.803, 2.279, 18.089], [1.188, 5.522, 20.513], [10.355, 0.209, 18.092], [3.509, 5.603, 14.06], [4.987, 7.053, 18.175], [9.353, 2.185, 18.246], [8.924, 3.781, 22.279], [3.72, 9.021, 20.317], [1.187, 2.023, 20.512], [2.981, 1.631, 16.462], [7.819, 9.105, 16.627], [4.771, 4.043, 17.378], [2.592, 3.814, 18.719], [1.382, 0.567, 16.751], [5.985, 6.989, 15.072], [10.219, 9.022, 21.909], [3.565, 5.531, 18.155], [0.869, 7.271, 22.329], [0.863, 0.275, 22.331], [4.969, 2.023, 21.908], [3.767, 8.399, 14.752], [0.867, 3.771, 22.33], [7.758, 3.708, 18.598], [3.676, 7.274, 22.272], [3.749, 8.801, 18.303], [10.218, 2.024, 21.906], [6.542, 7.441, 16.938], [9.348, 9.305, 14.293], [6.629, 0.427, 16.852], [6.443, 9.022, 20.51], [8.966, 5.525, 20.321], [6.054, 8.219, 12.703], [4.703, 6.037, 11.602], [9.611, 4.738, 16.103], [2.844, 6.208, 16.484], [4.594, 7.159, 13.806], [6.308, 2.148, 13.497], [8.728, 6.929, 14.623], [2.586, 9.756, 13.434], [8.156, 8.435, 13.238], [7.859, 7.371, 18.689], [5.662, 1.692, 18.064], [0.904, 9.081, 12.444]]}, "run_times": ["melt and quench of 2 cells with the learned potential PET-MAD, 64 runs (156 atoms): 2,317 to 8,830 s each on 4 vCPUs (AMD EPYC, Intel Xeon).", "r²SCAN relaxation, 128 runs (156 atoms): 82 to 700 s each on 16 vCPUs (AMD EPYC, Intel Xeon).", "HSE06 single point, 4 runs (156 atoms): 394 to 645 s each on 16 vCPUs (AMD EPYC, Intel Xeon)."]}